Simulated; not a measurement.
{"formula": "CH5N3", "space_group": "P2_12_12_1", "property": "relaxed structure and formation energy", "method": {"name": "r²SCAN+rVV10", "program": "dft", "known_error": "On molecular and organic crystals with hydrogen in our tests, none with a Hubbard U, it put 14 formation energies 0.1 eV per atom below their measured enthalpies, and made volumes 5% too small, on average. Its competing phases and elements may have used any of our builds. Put on one zero, their energies agreed within 0.13 meV per atom in nine of ten, but about one magnetic run in fifty ended in another state."}, "notes": ["The hull is built from a list of measured and predicted phases of these elements, in the same method. Most of those were relaxed by a learned potential and then loosely by DFT, which in a few left the potential's cell as it was.", "The formation energy leaves out zero-point energy, which matters with so much hydrogen, and in our tests those of compounds rich in N–H bonds lay 0.06 to 0.19 eV per atom below their measured enthalpies.", "The cohesive energy is relative to free atoms, and not to free molecules.", "An organic compound can lie far above the hull and still keep, since its bonds change only over high barriers.", "The groups are judged by their atoms' distances, and leave out bonds to metals.", "A label such as H1 counts that element's sites, in the structure's order.", "The formation energy is relative to graphite, H₂ molecules and N₂ molecules.", "Our list of phases has no other structure of this formula, so none was compared.", "In a crystal of molecules, the gap in r²SCAN+rVV10 was typically 35 to 45% narrower than by G₀W₀ in our tests."], "values": {"formation_energy_eV_per_atom": -0.205, "energy_above_hull_meV_per_atom": 85, "cohesive_energy_eV_per_atom": 3.96, "band_gap_eV": 4.87, "gap_is_direct": false, "least_direct_gap_eV": 4.93, "density_g_per_cm3": 1.34, "volume_Å3_per_atom": 8.15, "magnetic_order": "none", "covalent_groups_of_non_metals_per_formula_unit": {"CHN2": 1, "NH4": 1}, "dimensions_of_bonding": 0, "is_polar": false, "nearest_neighbours_Å": {"H–N": 1.02, "C–N": 1.19}, "neighbours": {"C": "2 N at 1.19 and 1.28 Å (174° apart)", "H1": "1 N at 1.02 Å, facing 1 N at 2.14 Å (N–H···N 164°)", "H2, H3, H4 and H5": "1 N at 1.04 Å, facing 1 N at 1.85 to 1.92 Å (N–H···N 165 to 177°)", "N1": "1 C at 1.19 Å", "N2": "1 H at 1.02 Å and 1 C at 1.28 Å", "N3": "4 H at 1.04 Å"}, "lowest_mixture_of_other_formulas": [{"formula": "C3H6N6", "space_group": "P2_1/c", "share_of_atoms": 0.556, "formation_energy_eV_per_atom": -0.23}, {"formula": "NH3", "space_group": "P2_13", "share_of_atoms": 0.444, "formation_energy_eV_per_atom": -0.365, "structure_is_from": "the Materials Project"}], "energy_above_that_mixture_meV_per_atom": 85}, "structure": {"cell": {"a": 6.363, "b": 6.463, "c": 7.135}, "sites": [["C", "4a", 0.2364, 0.0197, 0.2108], ["H", "4a", 0.1023, 0.1536, 0.8728], ["H", "4a", 0.1096, 0.5802, 0.9151], ["H", "4a", 0.1406, 0.5158, 0.4246], ["H", "4a", 0.181, 0.4106, 0.0834], ["H", "4a", 0.2203, 0.3437, 0.5889], ["N", "4a", 0.1078, 0.1462, 0.172], ["N", "4a", 0.1237, 0.1194, 0.7344], ["N", "4a", 0.2323, 0.5347, 0.0031]], "relaxed_in": "r²SCAN+rVV10", "before_relaxation": {"source": "a calculated one from the Materials Project", "space_group": "P2_12_12_1", "cell": {"a": 6.486, "b": 6.581, "c": 7.92}, "sites": [["C", "4a", 0.2333, 0.019, 0.1836], ["H", "4a", 0.106, 0.1551, 0.8281], ["H", "4a", 0.1067, 0.5791, 0.9223], ["H", "4a", 0.1444, 0.5134, 0.4326], ["H", "4a", 0.1795, 0.4113, 0.0752], ["H", "4a", 0.2257, 0.3421, 0.5811], ["N", "4a", 0.107, 0.1451, 0.1487], ["N", "4a", 0.1294, 0.12, 0.7034], ["N", "4a", 0.2288, 0.5359, 0.0031]]}}, "notes_on_the_results": {"notes": ["DFT reaches this structure both by itself and after a learned potential has taken the relaxation's first steps. No distortion of lower symmetry was looked for, except any that an order of spins or orbitals brings, so the crystal may be unstable against one.", "The strongest bonds, judged by their lengths, form separate NH₄ and CHN₂ groups, and the shortest contact between those is H–N at 1.85 Å. Between atoms other than H it is N–N at 2.88 Å.", "The relaxed crystal is itself among the listed phases, one from the Materials Project, and the Materials Project or the COD lists a sample in its space group.", "No moments survive from a start with parallel spins.", "The band gap is indirect, from a point near k = (0, 0, 0.25) to Γ. At their nearest, the two edges' k-points lie 0.22 Å⁻¹ apart. The least direct gap lies at Γ. Here k is in the reciprocal axes of the conventional cell."]}, "run_times": {"relaxation_and_ground_state": ["The learned potential PET-MAD, first guess at the structure, which DFT may not use (36 atoms): 20 s on 4 vCPUs (Intel Xeon).", "r²SCAN+rVV10 single point, 2 runs (36 atoms, 36 k-points, spin-polarised): 7 to 8 s each on 16 vCPUs (AMD EPYC).", "r²SCAN+rVV10 relaxation, 4 runs (36 atoms): from 9 s (3×3×3 k-mesh, 2 steps) to 11 s (128 k-points, 2 steps) on 16 vCPUs (AMD EPYC), summing to 41 s.", "r²SCAN+rVV10 single point with band energies, 2 runs (36 atoms, 36 k-points): 9 s (bands at 72 k-points) and 12 s (bands at 21 k-points) on 16 vCPUs (AMD EPYC).", "Together these used 22 vCPU-minutes."]}}